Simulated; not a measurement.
{"material": "amorphous Si₈₁La₁₄Al₅ oxynitride with 56% N", "nominal_atomic_percent": {"Al": 2.01, "La": 5.63, "N": 33.49, "O": 26.32, "Si": 32.55}, "how_its_cells_were_made": "The learned potential PET-MAD-S 1.6 cooled 6 melts of about 100 atoms (starting temperature 3900 to 4100 K) at 85 to 91 K/ps, with its pressure corrected to DFT's, to 45% of their starting temperature, and then to 300 K in a few ps. VASP, in r²SCAN+rVV10 without spin, then relaxed each glass's atoms and volume at 0 K. Springs kept the hot anions from pairing. So fast a quench leaves more disorder than a real glass has, and the composition may really crystallise or unmix.", "cell": "Number 1 of 6. One cell's values scatter about the glass's.", "atoms_in_the_cell": {"Al": 2, "La": 6, "N": 34, "O": 27, "Si": 33}, "structure": {"method": "A learned potential's quench, last relaxed in r²SCAN+rVV10 by our DFT code.", "cubic_cell_side_angstrom": 10.811, "positions_angstrom": {"Al": [[10.08, 10.52, 5.47], [0.76, 6.48, 4.46]], "La": [[3.91, 5.17, 4.27], [3.94, 9.8, 2.41], [4.81, 8.43, 8.08], [9.4, 5.75, 1.64], [1.46, 8.91, 10.16], [8.03, 4.48, 5.2]], "N": [[10.14, 1.64, 1.22], [6.36, 10.55, 1.72], [2.13, 2.88, 1.45], [0.06, 4.42, 10.79], [4.31, 6.39, 2.3], [6.25, 0.63, 5.05], [6.91, 2.62, 7.05], [9.73, 7.86, 10.53], [3.99, 2.32, 5.39], [9.93, 6.94, 3.67], [0.85, 9.84, 6.16], [3.89, 6.34, 6.68], [10.18, 3.38, 6.12], [9.45, 8.72, 5.92], [6.65, 9.18, 6.55], [0.9, 1.68, 10.08], [3.13, 4.32, 10.21], [4.02, 1.59, 3.06], [4.84, 9.74, 10.25], [9.46, 2.74, 8.94], [1.34, 10.79, 1.56], [4.95, 3.6, 1.45], [8.94, 0.91, 6.37], [1.09, 7.01, 6.19], [2.58, 10.72, 9.15], [6.31, 3.19, 3.79], [5.61, 5.83, 10.66], [4.79, 1.3, 8.35], [4.42, 3.79, 7.66], [6.96, 5.52, 2.27], [6.04, 3.55, 9.72], [7.78, 9.27, 3.9], [9.76, 3.52, 3.41], [9.21, 9.83, 1.6]], "O": [[1.78, 5.63, 1.44], [7.88, 3.19, 1.51], [9.68, 10.73, 9.91], [10.06, 5.71, 8.54], [2.57, 8.16, 1.19], [1.17, 4.75, 4.46], [6.18, 8.03, 1.17], [3.56, 9.19, 6.48], [7.84, 6.98, 5.46], [2.7, 10.74, 4.45], [1.35, 2.22, 4.37], [10.48, 10.73, 3.78], [0.28, 1.15, 7.66], [2.42, 2.58, 8.12], [5.07, 9.1, 4.15], [1.89, 5.06, 7.86], [8.29, 1.09, 3.05], [3.98, 1.33, 0.27], [10.72, 8.28, 8.22], [2.61, 0.81, 6.78], [6.35, 5.7, 8.07], [8.29, 5.07, 10.06], [2.19, 7.03, 3.57], [8.24, 7.57, 8.15], [5.81, 5.03, 5.61], [2.52, 7.52, 8.61], [7.5, 9.43, 10.23]], "Si": [[2.94, 4.09, 8.55], [2.81, 1.57, 4.33], [4.79, 4.31, 10.72], [1.14, 1.56, 0.95], [7.82, 10.38, 2.55], [9.79, 4.39, 9.51], [3.8, 2.34, 1.54], [1.59, 1.16, 8.61], [4.1, 0.36, 9.73], [3.73, 1.98, 7.08], [5.34, 1.94, 4.28], [2.31, 6.56, 7.3], [8.83, 7.95, 4.41], [2.73, 6.82, 2.04], [0.2, 3.43, 4.62], [9.03, 9.41, 10.76], [6.52, 3.85, 2.25], [9.03, 2.39, 2.39], [10.03, 1.53, 10.15], [6.35, 9.65, 4.92], [6.21, 9.51, 0.41], [6.74, 5.12, 9.59], [5.78, 6.49, 1.47], [7.95, 8.16, 6.68], [9.65, 7.26, 8.94], [10.57, 10.72, 2.19], [0.23, 8.38, 6.61], [2.45, 10.18, 5.99], [1.68, 4.3, 0.49], [5.12, 5.27, 7.02], [5.78, 2.7, 8.29], [9.87, 2.16, 7.24], [7.32, 1.22, 6.25]]}}, "density": {"method": "The volume that VASP's r²SCAN+rVV10 gave after the learned potential's quench.", "known_error": "It was 4% from the measured density (root mean square) in 45 oxide glasses and dense films.", "g_per_cm3": 3.58}, "thermal_conductivity": {"method": "Calculated by the harmonic theory of Allen and Feldman, in r²SCAN+rVV10 without spin, by our plane-wave PAW DFT code. That relaxed the cell's atoms again at its volume, to 0.003 eV/Å, and found its force constants by perturbation theory, at 500 eV and Γ. They were interpolated to 4×4×4 wavevectors, with the long-ranged forces of the Born charges. A mode's diffusivity sums its couplings to the others by the heat flux, and we gave that sum's delta function a Gaussian's standard deviation of 1.5 meV, which is four spacings of the lower half of the modes. The modes have Bose–Einstein statistics, and the structure is frozen at every temperature. Anharmonicity, the long free paths of sound waves, any electrons' heat and a film's interfaces are left out.", "known_error": "It usually reads low, and it failed its check on films. For about 55 bulk oxide glasses at room temperature, it gave a median 0.8 of the measured value, and 0.65 to 1.1 for eight in ten. About a quarter of those were measured as diffusivities, which we multiplied by our own heat capacities. For 19 oxide and nitride films the median was 0.8 too, but that range was 0.5 to 1.6, and it predicted the changes between one laboratory's films no better than assuming none. In–Zn and In–Ga–Zn oxides read 0.45 to 0.75, and no oxide of Hf or Zr could be checked. Other temperatures are nearly unchecked, and the cold values can be much lower still, as Si₃N₄'s was at 100 K.", "at_300_k_w_per_m_k": 0.956, "along_x_y_and_z_at_300_k_w_per_m_k": [1.02, 0.909, 0.942], "by_temperature_w_per_m_k": {"100 K": 0.393, "150 K": 0.6, "200 K": 0.755, "250 K": 0.87, "300 K": 0.956, "400 K": 1.07, "500 K": 1.14, "600 K": 1.19}}, "dielectric_response": {"method": "Perturbation theory in r²SCAN+rVV10 by our DFT code, on a shifted 2×2×2 mesh, with the ions' part from the harmonic modes at Γ. One soft mode can dominate that part in a cell.", "known_error": "These weren't themselves checked against measurements. In 356 oxide cells both constants were a median 2% above those of a method in VASP, whose static constant erred by about 25% against measured oxides. That one was 1.6 to 1.8 times too high for five of nine films with much La or Zr, and only 0.4 to 0.6 of the four highest measured constants, those of Nb₂O₅, SrTa₂O₆, LaLuO₃ and a bismuth borate.", "electronic_dielectric_constant": 3.67, "static_dielectric_constant": 10.4, "mean_born_charges_e": {"Al": 2.86, "La": 4.02, "N": -2.38, "O": -2.06, "Si": 3.23}}, "run_times": ["r²SCAN+rVV10 relaxation, perturbation theory with a field and Allen–Feldman sums in our DFT code (102 atoms): 491 s on 16 vCPUs (AMD EPYC)."]}